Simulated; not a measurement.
{"formula": "Cu2Mg(PO4)2", "space_group": "P1", "property": "band gap", "method": {"name": "HSE06, without phonons or spin–orbit coupling", "program": "dft", "known_error": "In our tests on nine magnetic oxides of copper, HSE06's gap was always wider than the measured one, by 1.4 eV on average."}, "notes": ["Whether the gap is direct is judged in the zone of the magnetic cell, which is twice as large as the crystal's primitive cell and folds its bands.", "Excitations within a partly filled d shell can absorb light far below this gap.", "The remaining notes are on the crystal's structure and ground state.", "r²SCAN can choose the wrong magnetic order, or give one to a crystal that really has none."], "caution": "The crystal's structure or ground state is in some doubt; see the notes after the results.", "structure": {"cell": {"a": 4.838, "b": 5.284, "c": 6.295, "alpha": 71.94, "beta": 87.13, "gamma": 68.82}, "sites": [["Cu", "1a", 0, 0, 0], ["Cu", "1a", 0.2766, 0.2213, 0.3136], ["Mg", "1a", 0.5619, 0.4709, 0.6246], ["P", "1a", 0.6386, 0.5678, 0.0946], ["P", "1a", 0.9191, 0.8675, 0.5409], ["O", "1a", 0.0443, -0.0048, 0.3145], ["O", "1a", 0.1273, 0.5664, 0.6561], ["O", "1a", 0.429, 0.8691, 0.9736], ["O", "1a", 0.5128, 0.4417, 0.3176], ["O", "1a", 0.6097, 0.8648, 0.4896], ["O", "1a", 0.6656, 0.3703, 0.9507], ["O", "1a", 0.8892, 0.0694, 0.6819], ["O", "1a", 0.9461, 0.5703, 0.1473]], "relaxed_in": "r²SCAN", "starting_structure": "a calculated one from the Materials Project"}, "values": {"band_gap_eV": 3.95, "gap_type": "indirect, but nearly direct", "least_direct_gap_eV": 3.98, "sizes_of_the_largest_moments_within_atomic_spheres_μB": {"Cu": 0.8}}, "ground_state": {"method": "r²SCAN", "program": "dft", "energy_above_hull_meV_per_atom": 4, "band_gap_eV": 1.38, "magnetic_order": "antiferromagnetic"}, "notes_on_the_results": {"notes": ["The remaining notes are on the crystal's structure and ground state.", "Learned potentials relaxed some other structures of this formula and put them higher, and DFT didn't calculate them, so one may still be lower."]}, "run_times": {"this_property": ["HSE06 single point with band energies (26 atoms, 30 k-points, bands at 9 k-points, spin-polarised): 2.4 min on 16 vCPUs (AMD EPYC)."]}}